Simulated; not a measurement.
{"formula": "CsCoRhF6", "space_group": "Imma", "property": "orbital make-up of the electronic states", "method": {"name": "r²SCAN+U (U = 2.3 eV on Co), with Löwdin's projections of the states", "program": "our DFT code", "known_error": "In our tests on eleven compounds of Cr to Ni, VASP's U, which acts on other orbitals than our DFT code's, gave the d states 1 to 9 points more of the valence edge, in one made the lowest empty state another band's, and moved the d states' centre up by up to 0.4 eV and the anion's p down by up to 0.6 in the five where those were compared, while another choice of orbitals often changes a share by 10 to 60% of itself."}, "notes": ["Our DFT code projects the states on free atoms' orbitals, made orthogonal by Löwdin's method, and our own script averages over energy, so counts and shares are approximate.", "A shell's centre is the mean energy of the middle 80% of its filled states, over all its element's atoms, and its marks are the means around their 10% and 90% points. Its count includes its share of the bonds, so a formally empty shell has one too.", "What a shell has below the lowest energy that is counted, as in the 2s bands of N, O and F, is left out, so its count can be short.", "Energies are from the valence-band top, and states are counted down to −12 eV, or −17 for Cs 5p. A shell may have gaps between its marks, so its centre is a mean and needn't be a level. Weight in a distant band can pull a mark far out, and the centre too.", "The U lowers the filled states of the shell that it acts on and raises the empty ones, so these figures depend on its size.", "The shares of the highest filled and the lowest empty state are means over any states that are degenerate with them. Those within 0.3 eV can differ, since a flatter band nearby can outweigh that state.", "The rest of the states lies in shells that aren't named, such as most elements' outer s, or in no orbital, as between the atoms. Most metals' empty p shells aren't projected on, so their neighbours' counts and shares take in part of that weight.", "The empty d shell of Cs isn't projected on, so the other atoms' shares take in part of that weight.", "These states are calculated without spin–orbit coupling, which would split Cs 5p.", "The remaining notes are on the crystal's structure and ground state.", "In our tests on five chlorides and bromides, the gap in r²SCAN with a U was up to 1.5 eV too narrow. We have tested no fluoride, whose gap may be several eV too narrow.", "r²SCAN+U can choose the wrong magnetic order, or give one to a crystal that really has none."], "caution": "The crystal's structure or ground state is in some doubt; see the notes after the results.", "values": {"filled_shells": {"Cs 5p": {"electrons_per_atom": 6.0, "centre_eV": -7.04, "lower_mark_eV": -7.3, "upper_mark_eV": -6.0}, "Co 3d": {"electrons_per_atom": 7.1, "centre_eV": -2.26, "lower_mark_eV": -5.5, "upper_mark_eV": -0.1}, "Rh 4d": {"electrons_per_atom": 7.1, "centre_eV": -2.09, "lower_mark_eV": -6.6, "upper_mark_eV": -0.3}, "F 2p": {"electrons_per_atom": 5.7, "centre_eV": -4.49, "lower_mark_eV": -6.5, "upper_mark_eV": -2.3}}, "shares_within_0.3_eV_of_the_valence_band_top_percent": {"Co 3d": 51, "Rh 4d": 28, "F 2p": 20, "the rest": 1}, "shares_within_0.3_eV_of_the_conduction_band_bottom_percent": {"Rh 4d": 71, "F 2p": 21, "Co 3d": 1, "the rest": 7}, "shares_of_the_highest_filled_state_percent": {"Rh 4d": 39, "Co 3d": 33, "F 2p": 26, "the rest": 1}, "shares_of_the_lowest_empty_state_percent": {"Rh 4d": 71, "F 2p": 20, "Co 3d": 2, "the rest": 8}}, "structure": {"cell": {"a": 7.445, "b": 7.322, "c": 10.491}, "sites": [["Cs", "4e", 0, 0.25, 0.6157], ["Co", "4c", 0.25, 0.25, 0.25], ["Rh", "4a", 0, 0, 0], ["F", "4e", 0, 0.25, 0.3174], ["F", "4e", 0, 0.25, 0.9255], ["F", "16j", 0.1958, 0.0465, 0.1231]], "relaxed_in": "r²SCAN+U (U = 2.3 eV on Co)", "starting_structure": "a guess, made by putting other elements into another crystal's structure, and relaxing or resizing it with learned potentials"}, "ground_state": {"method": "r²SCAN+U", "program": "our DFT code", "energy_above_hull_meV_per_atom": 0, "magnetic_order": "antiferromagnetic"}, "notes_on_the_results": {"notes": ["The highest energy at which Cs 5p holds most of the states is −6.88 eV, with no empty range between that and the next filled states.", "The remaining notes are on the crystal's structure and ground state.", "The electrons with a U may settle in several states, and this is the lowest that a search found in this cell."]}, "run_times": {"this_property": ["Our DFT code, r²SCAN+U single point with density of states (18 atoms, 4×4×4 k-mesh, 9×9×9 k-mesh for the density of states, spin-polarised): 41 s on 16 vCPUs (AMD EPYC)."]}}